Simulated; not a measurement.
{"formula": "Rh2HfGa", "space_group": "P4/mmm", "property": "electric field gradients and quadrupole couplings", "method": {"name": "r²SCAN", "program": "dft", "known_error": "In our tests on 74 crystals, 83 quadrupole couplings of various elements lay typically 10% from the measured ones, and within 25% four times in five, though small ones can be far off."}, "notes": ["The gradients are for atoms at rest. Vzz is the tensor's principal value of largest size. A coupling is the size of eQVzz/h, for the isotope's tabulated quadrupole moment Q (Stone, IAEA, INDC(NDS)-0833, 2021).", "Spin–orbit coupling is left out, which can move the gradients at and beside Hf. In our tests it moved some heavy elements' by next to nothing, and Bi's in Bi₂Se₃ by over half."], "caution": "Some of these results are doubtful; see the notes after them.", "values": {"sites": {"Rh": {"Vzz_1e21_V_per_m2": -3.24, "asymmetry": 0.43}, "Hf": {"Vzz_1e21_V_per_m2": -4.75, "asymmetry": 0.0, "isotope": "177Hf", "quadrupole_coupling_size_MHz": 387, "highest_NQR_line_MHz": 82.9}, "Ga": {"Vzz_1e21_V_per_m2": 2.71, "asymmetry": 0.0, "Vzz_axis": "along c", "isotope": "69Ga", "quadrupole_coupling_size_MHz": 11.2, "highest_NQR_line_MHz": 5.61}}}, "structure": {"cell": {"a": 4.189, "c": 3.494}, "sites": [["Rh", "2e", 0, 0.5, 0.5], ["Hf", "1a", 0, 0, 0], ["Ga", "1c", 0.5, 0.5, 0]], "relaxed_in": "r²SCAN", "starting_structure": "a calculated one from the Open Quantum Materials Database"}, "ground_state": {"method": "r²SCAN", "program": "dft", "energy_above_hull_meV_per_atom": 84, "magnetic_order": "none"}, "notes_on_the_results": {"notes": ["By Löwdin's projections, Ga's p orbital along the axis of Vzz holds 0.73 electrons, and the two across it 0.85 each on average. These counts move charge from anions to cations, so they compare only between sites with like neighbours, and to about 0.03 electron. In our tests an imbalance of under 0.2 electron followed the gradient poorly.", "At Rh and Hf, a coarser mesh of k-points may change the gradient by up to a quarter, or by 0.04 × 10²¹ V/m² where it is small.", "The remaining notes are on the crystal's structure and ground state.", "The crystal lies 84 meV per atom above another structure of this formula, one from OQMD in space group I4/mmm."]}, "run_times": {"this_property": ["r²SCAN single point with electric field gradients (4 atoms, 15,884 k-points): 22 s on 16 vCPUs (Intel Xeon).", "r²SCAN single point with electric field gradients (4 atoms, 6,272 k-points): 41 s on 4 vCPUs (Intel Xeon).", "r²SCAN single point (4 atoms, 3,328 k-points): 47 s on 4 vCPUs (Intel Xeon).", "Together these used 12 vCPU-minutes."]}}